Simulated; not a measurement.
{"formula": "RbCuZrS3", "space_group": "Cmcm", "property": "the gap and the moments in a hybrid functional", "method": {"name": "a hybrid functional, starting from the crystal as relaxed in r²SCAN", "program": "dft", "settings": {"hybrid": "r2SCAN0"}, "run_in": "r²SCAN0", "as_run": ["The DFT code calculated the crystal as relaxed in r²SCAN, with no atom moved, in r²SCAN0, which has 25% exact exchange at every range, with the rest of exchange and correlation from r²SCAN."], "in_general": "Bands and any moments are made self-consistent in the hybrid from the ground state's magnetic order, with atoms held and without spin–orbit coupling. The less a crystal screens, the more exact exchange it needs. In our tests against 125 nonmagnetic solids' measured gaps, HSE06 was mostly nearer where PBE0 gave under 5 eV, which averaged 0.5 too wide. PBE0 was nearer above. Beyond 6.5 eV both fell short. The DFT code gives the levels and the moments, and our own scripts find the band edges among them."}, "notes": ["The DFT code calculated the crystal as relaxed in r²SCAN, with no atom moved, in r²SCAN0, which has 25% exact exchange at every range, with the rest of exchange and correlation from r²SCAN."], "structure": {"cell": {"a": 3.767, "b": 14.742, "c": 9.83}, "sites": [["Rb", "4c", 0, 0.2571, 0.25], ["Cu", "4c", 0, 0.5345, 0.25], ["Zr", "4a", 0, 0, 0], ["S", "4c", 0, 0.9416, 0.25], ["S", "8f", 0, 0.3841, 0.553]], "relaxed_in": "r²SCAN", "starting_structure": "a calculated one from the Alexandria database"}, "values": {"band_gap_by_r²SCAN0_in_eV": 2.37}, "notes_on_the_results": {"notes": ["Band gap (r²SCAN0): 2.37 eV, direct, at Γ. The conduction bands are as low at the zone-boundary point k = (0, 1, 0), to within 0.01 eV. r²SCAN's own gap is 0.85 eV, and direct. Here k is in the reciprocal axes of the conventional cell."]}, "run_times": {"this_calculation": ["r²SCAN0 single point (12 atoms, 81 k-points): 22 s on 16 vCPUs (AMD EPYC).", "r²SCAN0 single point with band energies (12 atoms, 81 k-points, bands at 5 k-points): 29 s on 16 vCPUs (AMD EPYC).", "Together these used 14 vCPU-minutes."]}}